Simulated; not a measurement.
{"formula": "Ti2MnCoPt2Al2", "space_group": "P-4m2", "property": "magnetocrystalline anisotropy and orbital moments", "method": {"name": "r²SCAN with spin–orbit coupling, in the projected form, by second variation, summed by tetrahedra", "program": "dft", "known_error": "On 20 ferromagnetic metals in our tests, given their measured structures and orders, it had the measured easy direction for 16 and the anisotropy constant within a factor of two for 10, but another order can reverse its sign. r²SCAN has no unique form for spins that can tilt. On 60 random magnets with small cells, in the DFT code but with smearing, older PAW data and coarser k-meshes, the spin–orbit part in its multicollinear form, which we trust less, differed from the projected form's by a median of 21%, and had the other sign for 6. In the projected form, second variation came within 10% of self-consistent runs for 56 of the 58 of those that had both."}, "notes": ["In the calculated order, spins are opposed in all of the Co–Co pairs at 4.26 Å and in none at 6.02 Å. The real crystal's pattern can be another.", "With so heavy an element, second variation can be a third off a self-consistent result.", "The anisotropy is for 0 K, and includes the dipolar energy. We haven't tested the orbital moments against measurements.", "The remaining notes are on the crystal's structure and ground state.", "r²SCAN puts the magnetic metals Cr, Fe and Co too low in energy beside many of their compounds, so one that has been made can seem unstable, most of all where that element is among its competing phases.", "r²SCAN can give a metal moments that are too large, or that the real one lacks, and can choose the wrong order."], "structure": {"cell": {"a": 4.259, "c": 6.082}, "sites": [["Ti", "2g", 0, 0.5, 0.2478], ["Mn", "1a", 0, 0, 0], ["Co", "1c", 0.5, 0.5, 0.5], ["Pt", "1b", 0.5, 0.5, 0], ["Pt", "1d", 0, 0, 0.5], ["Al", "2g", 0, 0.5, 0.7487]], "relaxed_in": "r²SCAN", "starting_structure": "a calculated one from the Open Quantum Materials Database"}, "values": {"anisotropy_constant_MJ_per_m3": -0.97, "anisotropy_energy_meV_per_magnetic_atom": -0.67, "easy_plane_at_right_angles_to": "c", "direction_is_clear_of_the_k_point_error": true, "orbital_moments_μB": {"spins along c": {"Co": 0.032}, "spins along a": {"Co": 0.033}}}, "ground_state": {"method": "r²SCAN", "program": "dft", "energy_above_hull_meV_per_atom": 28, "magnetic_order": "antiferromagnetic"}, "notes_on_the_results": {"notes": ["Spin–orbit coupling is added to the collinear state by second variation. In r²SCAN the spin moments within atomic spheres are Co ±1.65 μB.", "The spins lie in the plane at right angles to c. Along c they cost 0.67 meV per magnetic atom more, so K = −0.97 MJ/m³, to within about 0.01 from the k-points and how they are summed.", "In meV per magnetic atom, the energy along a less that along c is made of −0.67 from spin–orbit coupling in second variation with smearing, +0.00 from removing the smearing and +0.00 from the dipolar fields between the atoms (without a sample's shape). Half the change in each element's spin–orbit energy is Ti +0.00, Mn +0.00, Co +0.05, Pt −0.69, Al +0.00. That splits what two elements cause together equally between them, and would add up to the first part if second order were exact.", "Orbital moments are means over a site's atoms, projected on orthogonalised (Löwdin) atomic orbitals, in second variation, and positive where parallel to the atom's spin.", "The dipolar part is summed over the spin density of the run without spin–orbit coupling. It leaves out each atom's field on itself, taking an atom to be all the points that lie nearest to it.", "In its projected form, r²SCAN sees the spin density only along the direction that is being tested, so a tilt of the spins away from that direction has no exchange field.", "The finest k-mesh has 1,728 points. The directions' energies are summed on it by tetrahedra, which have no smearing but converge more slowly with the k-mesh. The density, the spin and orbital moments and the elements' shares have a Gaussian smearing of 0.1 eV. The PAW data and the cutoff, of 627 eV, are the defaults of the DFT code."]}, "run_times": {"this_property": ["r²SCAN single point (16 atoms, 6×6×6 k-mesh, spin-polarised): 47 s on 8 vCPUs (Intel Xeon).", "NumPy and SciPy, dipolar sum over the spin density: 7 s on 8 vCPUs (Intel Xeon).", "r²SCAN single point with force-theorem magnetic anisotropy, continued from the converged state (16 atoms, 6×6×6 k-mesh, 12×12×12 k-mesh for the non-self-consistent bands, spin-polarised): 6.0 min on 8 vCPUs (Intel Xeon).", "Together these used 55 vCPU-minutes."]}}